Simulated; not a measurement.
{"formula": "TlCdVCl6", "space_group": "C2/c", "property": "band gap", "method": {"name": "HSE06, without phonons or spin–orbit coupling, but for the values that name the coupling", "program": "dft", "known_error": "In our tests on 44 magnetic insulators of 3d metals, HSE06 missed the measured gap, mostly an edge of absorption, by 0.7 eV on average, and was usually too wide."}, "notes": ["Whether the gap is direct is judged in the zone of the magnetic cell, which is twice as large as the crystal's primitive cell and folds its bands.", "Excitations within a partly filled d shell can absorb light far below this gap.", "That is with the moments along c, and is only an estimate, since a magnet's band edges may be other states in the two methods.", "The remaining notes are on the crystal's structure and ground state.", "r²SCAN+U+rVV10 can choose the wrong magnetic order, or give one to a crystal that really has none.", "With a U, an order of the d orbitals can distort a crystal far more than it really does."], "values": {"band_gap_eV": 2.67, "gap_type": "direct", "least_direct_gap_eV": 2.67, "band_gap_with_spin_orbit_eV": 2.66, "sizes_of_the_largest_moments_within_atomic_spheres_μB": {"V": 1.75}}, "structure": {"cell": {"a": 6.58, "b": 11.393, "c": 13.36, "beta": 90.69}, "sites": [["Tl", "4a", 0, 0, 0], ["Cd", "4e", 0, 0.3335, 0.25], ["V", "4e", 0, 0.6681, 0.25], ["Cl", "8f", 0.1192, 0.4873, 0.8578], ["Cl", "8f", 0.1684, 0.1945, 0.8566], ["Cl", "8f", 0.2048, 0.1794, 0.3548]], "relaxed_in": "r²SCAN+U+rVV10 (U = 1 eV on V)", "starting_structure": "a calculated one from the Alexandria database"}, "ground_state": {"method": "r²SCAN+U+rVV10", "program": "dft", "energy_above_hull_meV_per_atom": 36, "band_gap_eV": 1.45, "band_gap_with_spin_orbit_eV": 1.44, "magnetic_order": "antiferromagnetic"}, "notes_on_the_results": {"notes": ["The gap with spin–orbit coupling is HSE06's, less the 0.01 eV that the coupling takes from the gap in r²SCAN+U+rVV10 on this structure.", "The remaining notes are on the crystal's structure and ground state.", "The crystal's relaxation began in space group P-31c with 18 atoms in the primitive cell, and didn't keep that symmetry."]}, "run_times": {"this_property": ["HSE06 single point with band energies (36 atoms, 6 k-points, bands at 6 k-points, spin-polarised): 3.2 min on 32 vCPUs (Intel Xeon)."]}}